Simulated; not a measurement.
{"fragment": "SiCl2I", "formula": "SiCl2I", "face": "ScSi(010)", "about": "Part of a network of reactions for the thermal atomic layer deposition of ScSi on itself. The slab was cut from the crystal at rev-vdW-DF2's lattice (a = 3.975, b = 9.870, c = 3.658 Å), and is 7.6 Å thick, with its lowest 50% of atoms held and Sc and Si outermost. In rev-vdW-DF2 it had the lowest surface energy of 26 endings of 9 low-index faces that aren't polar, each in its smallest cell, at chemical potentials midway between those of the film's equilibria with its two neighbouring solids. In rev-vdW-DF2's tests of this slab with Cl, CO and an adatom, a finer k-mesh than the energies' moved an energy of adsorption by up to 0.01 eV (0.6%), a wider cell (where the site was the same) by 0.007 eV (0.3%), and more held layers by 0.02 eV (1.1%), where the percentages are of those energies' mean size. Its low work function can bring the program's warning of density in the vacuum, but 7.5 Å more vacuum moved the energies of HN(CH₃)₂, CH₃ and Br by at most 0.001 eV (0.1% of their binding).", "method": "Plane-wave PAW DFT. rev-vdW-DF2 made the structures and vibrations, from starts that learned potentials proposed, and r²SCAN+rVV10, optB88-vdW and RPBE are single points on those structures. optB88-vdW is close kin to rev-vdW-DF2, so their agreement shows little, and RPBE has no dispersion, so it binds large fragments too weakly. A star marks what is adsorbed. Each fragment is alone in its cell on a clean face, where a film that grows is crowded and rough. Energies are electronic, with no zero-point energy unless they say so. The slab is Sc32Si32, with its lowest 32 atoms held, in a cell of 1.16 nm² by 25 Å, with a dipole correction. Its k-mesh is 2×2 shifted for structures and 3×3 for energies, which are extrapolated from a Gaussian smearing of 0.2 eV. Each energy had a search for lower electronic states. rev-vdW-DF2's also tested for a magnet, and the other methods have spin only where it found one. Free molecules and solids were relaxed in rev-vdW-DF2 too, in cells and meshes of their own, and each method has one cutoff for them and the slab. Atoms count as bonded within 1.22 times the sum of their covalent radii plus 0.1 Å, and hollows of different stacking aren't told apart. Wavenumbers are with the slab held still, so by the reduced mass the stretch of a bond to one of its atoms is too low, by up to about half where that atom is much the lighter.", "search": "The learned potential PET-MAD relaxed 112 starts, which were made by docking it at random sites. It then tried 64 changes to the lowest. Another learned potential relaxed 144 more starts. DFT relaxed 5 of the proposed structures.", "known_errors": ["Against 9 binding energies of H, O and small molecules on Ru, Rh and Ir, derived from measurements, the mean absolute error was 0.33 eV (29% of the mean size) in rev-vdW-DF2, 0.49 (43%) in r²SCAN+rVV10, 0.33 (29%) in optB88-vdW and 0.29 (25%) in RPBE. In rev-vdW-DF2, all of them were too strong. RPBE's error is mostly that of NH₃ and two alkanes, which it binds too weakly or not at all. In rev-vdW-DF2, 7 differences between them of over 0.2 eV (0.61 on average) were 25% off, and 100% had the right sign. So rev-vdW-DF2 missed our pass mark (0.2 eV and 25%, with differences under 50% off and 85% right in sign). Trends between faces are barely tested. No measured case had a halogen, a precursor or a large ligand, or was on Mo or a compound.", "A random 75 early fragments were searched again, about three times as hard and from another seed. In rev-vdW-DF2 that found a state over 0.1 eV lower (3% of a mean formation energy) in 6 of them, by at most 0.8 eV. The larger ones among them had had about 50 to 65 starts on PET-MAD, where later ones have 112."], "first_starts_that_became_something_else_on_PET-MAD": {"2 Cl* + I* + Si*": 64, "SiCl* + Cl* + I*": 12}, "formation_energy_eV": {"reaction": "2 HCl(g) + SiH4(g) + HI(g) → SiCl2I* + 3.5 H2(g)", "rev-vdW-DF2": -4.93, "r²SCAN+rVV10": -4.98, "optB88-vdW": -5.11, "RPBE": -3.73, "range": "1.38 eV, 29% of their mean size (0.18 eV without RPBE)", "signs": "agree"}, "in_rev-vdW-DF2": {"bonded": "Cl to 1 Sc; Si to 1 Sc; I to 2 Sc", "bonds_to_the_slab_Å": {"Cl1–Sc(s)": [2.59], "Si2–Sc(s)": [2.74], "I4–Sc(s)": [3.06, 3.11]}, "own_bonds_Å": {"Cl1–Si2": 2.28, "Si2–Cl3": 2.13, "Si2–I4": 2.83}, "bader_charge_e": -1.02, "bader_charges_e": {"Cl1": -0.74, "Si2": 0.99, "Cl3": -0.74, "I4": -0.54}, "work_function_eV": {"clean": 2.93, "with_it": 3.95}, "d_band_centre_of_the_bonded_atoms_when_clean_eV": 1.38, "largest_move_of_a_slab_atom_Å": 0.12, "wavenumbers_cm-1": "36 42 50 66 84 88 110 134 187 197 303 440", "poses_and_their_eV_above_it_on_the_structures_mesh": [["Cl to 1 Sc; Si to 1 Sc; I to 2 Sc", 0.0], ["Cl to 1 Sc; Si to 1 Sc; I to 2 Sc", 0.14], ["Cl to 1 Sc; Si to 1 Sc; I to 1 Sc", 0.14], ["Cl to 1 Sc (×2); I to 2 Sc", 0.21]], "structure_Å": "Cl1 0.00 0.00 2.65; Si2 1.01 2.02 2.34; Cl3 1.65 2.31 4.34; I4 -1.44 3.41 2.61; Sc(s) 0.05 -0.48 0.11; Sc(s) 2.50 2.20 0.04; Sc(s) -0.43 4.82 0.09; Sc(s) -2.83 2.23 0.09"}, "run_times": ["a search for a fragment's poses with the learned potential PET-MAD (68 atoms): 510 s on 16 vCPUs (Intel Xeon).", "relaxations with a learned potential, and not DFT (68 atoms): 18 s on one shared H100.", "rev-vdW-DF2 relaxation of a slab, 6 runs (64 to 68 atoms): 47 to 227 s each on 16 vCPUs (AMD EPYC, Intel Xeon).", "rev-vdW-DF2 single point on a slab, with a search for lower electronic states, 3 runs (64 to 68 atoms): 26 to 465 s each on 16 vCPUs (AMD EPYC, Intel Xeon).", "r²SCAN+rVV10 single point on a slab, with a search for lower electronic states, 2 runs (64 to 68 atoms): 99 to 325 s each on 16 vCPUs (AMD EPYC, Intel Xeon).", "optB88-vdW single point on a slab, with a search for lower electronic states, 2 runs (64 to 68 atoms): 34 to 164 s each on 16 vCPUs (AMD EPYC, Intel Xeon).", "RPBE single point on a slab, with a search for lower electronic states, 2 runs (64 to 68 atoms): 24 to 48 s each on 16 vCPUs (AMD EPYC, Intel Xeon).", "rev-vdW-DF2 force constants of an adsorbate by finite differences in the DFT code (68 atoms): 353 s on 16 vCPUs (AMD EPYC)."]}